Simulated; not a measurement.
{"formula": "CuInP2S6", "space_group": "Cc", "property": "large polarons", "method": {"name": "r²SCAN+rVV10, by Fröhlich's model and Feynman's solution of it, from the band masses, the Born charges and the vibrations at Γ, with the response to a field in r²SCAN", "program": "dft", "known_error": "In our tests on six simple semiconductors and halides, the electrons' coupling lay within 20% of the value that follows from measurements in five (listed by Devreese, arXiv:cond-mat/0004497) and was half of it in CuCl (whose measured phonon we took from memory), and holes, edges of d or f bands and compounds of Pb, Bi or Po weren't tested."}, "notes": ["Spin–orbit coupling is left out. Where an edge is made of the levels of In, other than s levels, it can change that carrier's mass severalfold, and the other values change with the mass.", "Masses are in electron masses, at the polar phonons' energy from each band edge, and α is the Fröhlich coupling. The model leaves out short-range forces, which can trap a carrier whatever its α.", "Here k is in the reciprocal vectors of the cell that is given.", "The remaining notes are on the crystal's structure and ground state.", "r²SCAN+rVV10 puts Cu's and Ag's filled d levels too high, so such a compound's gap is typically 0.6 to 1.1 eV too narrow, and can close."], "structure": {"cell": {"a": 6.092, "b": 10.552, "c": 13.259, "beta": 98.86}, "sites": [["Cu", "4a", 0, 0.0852, 0], ["In", "4a", 0.0405, 0.2483, 0.6358], ["P", "4a", 0.0101, 0.418, 0.0356], ["P", "4a", 0.0626, 0.4172, 0.206], ["S", "4a", 0.1343, 0.4137, 0.4914], ["S", "4a", 0.1741, 0.0971, 0.4891], ["S", "4a", 0.1786, 0.2659, 0.9888], ["S", "4a", 0.396, 0.4245, 0.2485], ["S", "4a", 0.4016, 0.073, 0.2442], ["S", "4a", 0.4282, 0.2469, 0.7451]], "relaxed_in": "r²SCAN+rVV10", "starting_structure": "a calculated one from the Open Quantum Materials Database"}, "values": {"electron_frohlich_coupling": 0.782, "electron_polaron_binding_meV": 19, "electron_polaron_mass_m_e": 0.39, "hole_frohlich_coupling": null, "hole_polaron_binding_meV": null, "hole_polaron_mass_m_e": null, "mean_longitudinal_polar_phonon_meV": 25}, "ground_state": {"method": "r²SCAN+rVV10", "program": "dft", "energy_above_hull_meV_per_atom": 1, "magnetic_order": "none"}, "notes_on_the_results": {"notes": ["ε∞ is 6.43 and ε₀ is 9.75, and 1/ε∞ − 1/ε₀, as a mean over directions, is 0.0522. The longitudinal polar modes that screen most lie between 9 and 73 meV. One mean stands for them only roughly.", "Electrons, at Γ: the conductivity mass is 0.33, and α uses ⟨√m⟩² = 0.35. Summed over the polar modes, α is 0.78, and with a mean phonon of 24 meV the length √(ħ/2mω) is 21.2 Å. The polaron is bound by 19.1 meV, and its mass is 0.39. By direction and band, the masses run from about 0.24 to 0.79 or more, so one mass stands for them only roughly.", "Holes, at Γ: the conductivity mass is 1.1, and α uses ⟨√m⟩² = 1.2, over 3 bands. Summed over the polar modes, α is 1.47, and with a mean phonon of 23 meV the length √(ħ/2mω) is 11.7 Å. The polaron is bound by 35.2 meV, and its mass is 1.6. With the band's anisotropy, the coupling adds to the polaron's mass, to first order, as α = 2.03 would in a round band. By direction and band, the masses run from about 0.30 to 19 or more, so one mass stands for them only roughly. The conductivity mass and the polaron's mass are unsure, since they depend on how the band is interpolated and averaged between the calculated directions. Another valley at a point near k = (0.34, 0.93, −0.3), 0.06 eV further from the gap, is left out. None of these numbers for the holes counts as a value, since in some directions their band turns back short of the energy at which its mass is fitted, so that the fitted masses jump from one direction to the next. By another interpolation of the bands, summed over the whole zone with any other valleys, the conductivity mass is about 0.98 instead.", "Each band within 0.12 eV of an edge is calculated out to 0.4 Å⁻¹ from it, and interpolated smoothly between the calculated directions. The conductivity mass is from the carriers' mean squared speed in those bands, by Boltzmann's weights. Their kT is set to two fifths of the phonons' energy, so that a parabolic band's current would be carried at that energy.", "For the coupling and the range of masses, a band is taken as a parabola in each direction, which understates α and the polaron's mass where it flattens further out. Where it doesn't reach the phonons' energy, the parabola is fitted where it comes nearest to that, and is rough. In the coupling, a split-off band counts by its Boltzmann factor at 300 K, or is left out if it's over 0.04 eV away and flat in some direction. A polaron's mass is the conductivity mass times the factor that Feynman's whole solution gives for the ellipsoid that best fits its band."]}, "run_times": {"this_property": ["r²SCAN+rVV10 finite-difference Γ-point phonons with their ground state (20 atoms, 45 k-points): 16 s on one H100 GPU.", "r²SCAN DFPT permittivity and Born charges with their ground state (20 atoms, 45 k-points, further k-points of its own for the field's response): 1.7 min on 16 vCPUs (AMD EPYC).", "r²SCAN+rVV10 single point with band energies, 4 runs (20 atoms, 32 k-points): from 10 s (bands at 17 k-points) to 32 s (bands at 98 k-points) on 16 vCPUs (Intel Xeon), summing to 76 s.", "Together these used 47 vCPU-minutes and 16 s of an H100."]}}